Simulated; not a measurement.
{"formula": "FeV2O6", "space_group": "P2_1/c", "property": "band gap", "method": {"name": "HSE06, without phonons or spin–orbit coupling", "program": "dft", "known_error": "In our tests on 44 magnetic insulators of 3d metals, HSE06 missed the measured gap, mostly an edge of absorption, by 0.7 eV on average, and was usually too wide."}, "notes": ["Whether the gap is direct is judged in the zone of the magnetic cell, which is twice as large as the crystal's primitive cell and folds its bands.", "HSE06 can hold up moments and open a false gap in a compound that is really a metal, as many with one d electron or a mixed valence are.", "The remaining notes are on the crystal's structure and ground state.", "r²SCAN+U can choose the wrong magnetic order, or give one to a crystal that really has none.", "With a U, an order of the d orbitals can distort a crystal far more than it really does."], "values": {"band_gap_eV": 2.24, "gap_type": "indirect, but nearly direct", "least_direct_gap_eV": 2.27, "sizes_of_the_largest_moments_within_atomic_spheres_μB": {"Fe": 3.93, "V": 0.72, "O": 0.11}}, "structure": {"cell": {"a": 4.836, "b": 13.451, "c": 5.494, "beta": 91.09}, "sites": [["Fe", "4e", 0.2428, 0.0008, 0.3136], ["V", "4e", 0.2361, 0.6629, 0.3317], ["V", "4e", 0.2731, 0.1642, 0.8213], ["O", "4e", 0.0572, 0.5954, 0.6022], ["O", "4e", 0.0913, 0.2496, 0.6419], ["O", "4e", 0.0985, 0.5796, 0.1215], ["O", "4e", 0.4087, 0.0808, 0.6209], ["O", "4e", 0.4175, 0.7403, 0.619], ["O", "4e", 0.4231, 0.0943, 0.1109]], "relaxed_in": "r²SCAN+U (U = 2.5 eV on Fe and 1 eV on V)", "starting_structure": "a guess, made by putting other elements into a known structure and scaling its cell"}, "ground_state": {"method": "r²SCAN+U", "program": "dft", "energy_above_hull_meV_per_atom": 25, "band_gap_eV": 1.04, "magnetic_order": "antiferromagnetic"}, "notes_on_the_results": {"notes": ["The remaining notes are on the crystal's structure and ground state.", "The crystal's relaxation began in space group Pbcn with 36 atoms in the primitive cell, and didn't keep that symmetry.", "Another structure of this formula, one from the Materials Project in space group C2/c, lies 10 meV per atom below the crystal."]}, "run_times": {"this_property": ["HSE06 single point with band energies (72 atoms, 8 k-points, bands at 6 k-points, spin-polarised): 5.9 min on 32 vCPUs (Intel Xeon)."]}}